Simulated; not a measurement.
{"formula": "Sc3MgPt2", "space_group": "Pmc2_1", "property": "optical response and colour of a metal", "method": {"name": "r²SCAN", "program": "dft", "known_error": "In our tests on 21 metals, its reflectance near 633 nm missed the measured one by 4 percentage points in the median, but by 19 to 28 in copper, TiN and AuAl₂, and in an earlier test by 38 in VN."}, "notes": ["The spectrum is that of independent particles, without local fields or spin–orbit coupling. The free electrons' damping isn't calculated, but taken as 0.1 eV. The transitions between bands are smeared by 0.1 eV, and their lifetimes, which would smooth peaks and dips, are left out.", "A reflectance is a flat surface's at normal incidence, and the colour is that of its mirror reflection in daylight. They and ε are means over polarisations. The film is free-standing and has that mean ε, and the sunlight is AM1.5G. The sphere is far smaller than the wavelength, and a value for a range is a mean over photon energy. The dip is the lowest clear local minimum from 390 to 750 nm, and its place is only rough.", "The lowest plasmon is taken as the first energy at which ε₁ rises through zero with an ε₂ under 2, or under 5 if that zero is sharp. The strongest peak of energy loss can lie far higher. Over 8 eV ε₁ often grazes zero, so the plasmon can be many eV wide, and another zero could have counted. Its energy hasn't been tested against measurement."], "structure": {"cell": {"a": 4.419, "b": 8.146, "c": 6.674}, "sites": [["Sc", "2a", 0, 0.0751, 0], ["Sc", "2a", 0, 0.3269, 0.3621], ["Sc", "2b", 0.5, 0.1824, 0.6706], ["Mg", "2b", 0.5, 0.4232, 0.0432], ["Pt", "2a", 0, 0.3492, 0.7657], ["Pt", "2b", 0.5, 0.1336, 0.2755]], "relaxed_in": "r²SCAN", "starting_structure": "a calculated one from the Alexandria database"}, "values": {"unscreened_plasma_energy_of_free_electrons_eV": 1.86, "least_unscreened_plasma_energy_over_polarisations_eV": 1.77, "polarisation_of_plasmon_and_onset": "none, as they are those of the mean ε", "lowest_plasmon_eV": 11.86, "interband_onset_eV": null, "reflectance_percent": {"450 nm": 40, "550 nm": 46, "633 nm": 53, "650 nm": 54}, "permittivity_at_633_nm": {"ε1": -2.8, "ε2": 16}, "dip_in_reflectance": {"wavelength_nm": 400, "reflectance_percent": 35}, "interband_ε2": {"0.5 eV": 83, "0.75 eV": 44, "1 eV": 34, "1.25 eV": 21, "1.5 eV": 20, "2 eV": 15, "3 eV": 8.7, "5 eV": 10}, "plasmonic_quality_−ε1/ε2_at_633_nm": 0.18, "colour_CIELAB": {"L*": 75, "a*": 2, "b*": 9, "C*": 9}, "sunlight_absorbed_by_an_opaque_piece_percent": 46, "daylight_through_a_10_nm_film_percent": 34, "width_of_hyperbolic_range_eV": 0.0, "absorption_of_a_small_sphere_in_water_um2_per_um3": {"400 to 700 nm": 21, "700 to 1350 nm": 6.3}, "mean_interband_ε2_from_800_to_2500_nm": 35}, "ground_state": {"method": "r²SCAN", "program": "dft", "energy_above_hull_meV_per_atom": 17, "magnetic_order": "none"}, "notes_on_the_results": {"notes": ["The free electrons' plasma energy is 1.86 eV (1.9 along a, 1.9 along b and 1.8 along c). The mean ε₁ first rises through zero at 1.40 eV, but with an ε₂ of 20 that is too damped to count as a plasmon. The lowest zero that is sharp, or has little loss, is the plasmon at 11.86 eV.", "Up to 8 eV, the mean ε₂ of the transitions between bands has a local peak of 11 at 3.9 eV. It is already over 1 at 0.3 eV, the lowest energy that is looked at, so no onset is given. A clear window, in which it stays under 1 just above the plasmon, is looked for only where the plasmon lies under 5 eV.", "At 633 nm, depending on the polarisation, it reflects 53% along a, 51% along b and 56% along c, a contrast of 5 points.", "The absorption of a small sphere of it in water has no strong, clear peak between 0.5 and 5 eV, but rises to 46 μm² per μm³ by 5 eV. The sphere's plasmon needs ε₁ near −3.5 and a small ε₂.", "From 0.56 eV to 1.80 eV, ε₁ is negative for one polarisation and positive for another, and that is the widest of several such stretches. But to count as hyperbolic it has to be larger in size than ε₂ in both, and no such range is 0.05 eV wide. Within that stretch it comes nearest at 1.36 eV, where ε is −4.6 + 16i along a, −3.4 + 21i along b and 5.9 + 24i along c."]}, "run_times": {"this_property": ["r²SCAN single point with independent-particle optics (12 atoms, 240 k-points, 120-point k-mesh for the optics, 200 bands, k·p interpolation between the k-points): 2.8 min on 4 vCPUs (AMD EPYC)."]}}